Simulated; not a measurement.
{"formula": "CuInTe2", "space_group": "I-42d", "property": "relaxed structure and ground state", "method": {"name": "AM05", "program": "VASP 6.6.1", "in_general": "The crystal is relaxed with density functional theory in VASP, a plane-wave PAW code, using AM05, a GGA functional, with spin. DFT starts from a learned potential's guess (PET-MAD or PET-OMat) where that lies near the starting structure, and from the starting structure too where the guess goes far. A few collinear magnetic orders are tried wherever a moment survives, and the relaxation keeps the starting symmetry unless such an order lowers it. All this is at 0 K, for perfectly ordered crystals, without zero-point energy, spin–orbit coupling, a Hubbard U or long-range dispersion forces. VASP gives the energies, forces and stresses, and our own optimiser moves the atoms and the cell, with the stress corrected for the finite cutoff.", "caveats": ["Spin–orbit coupling, which is left out, may narrow or close this gap. In our tests on 257 tellurides, pooled over methods from PBE and r²SCAN to hybrids and G₀W₀, it took 0.2 eV off the gap in the median, and up to 0.6."]}, "structure": {"cell": {"a": 6.199, "c": 12.432}, "sites": [["Cu", "4a", 0, 0, 0], ["In", "4b", 0, 0, 0.5], ["Te", "8d", 0.2137, 0.25, 0.125]], "relaxed_in": "AM05", "starting_structure": "a measured one from the Crystallography Open Database", "before_relaxation": {"space_group": "I-42d", "cell": {"a": 6.167, "c": 12.34}, "sites": [["Cu", "4a", 0, 0, 0], ["In", "4b", 0, 0, 0.5], ["Te", "8d", 0.225, 0.25, 0.125]]}}, "values": {"volume_Å3_per_atom": 29.86, "density_g_per_cm3": 6.03, "formation_energy_eV_per_atom": -0.235, "band_gap_eV": 0.07, "least_direct_gap_eV": 0.07, "magnetic_order": "none"}, "measured": ["Measured at an unlisted temperature: a = 6.167 Å and c = 12.340 Å (Hahn et al., Zeitschrift für anorganische und allgemeine Chemie 271, 153, 1953; COD 1542207). The relaxed volume is 1.8% larger. In the measured cell, the relaxed fractional coordinates put every atom within 0.07 Å of its measured place."], "notes_on_the_results": {"notes": ["Relaxed CuInTe₂: space group I-42d, 8 atoms in the primitive cell, 29.86 Å³ per atom, 6.03 g/cm³", "Neighbours: Cu has 4 Te at 2.56 Å [CuTe₄ tetrahedron, angles 105 to 112°]. In has 4 Te at 2.82 Å [InTe₄ tetrahedron]. Te has 2 Cu at 2.56 Å (118° apart) and 2 In at 2.82 Å.", "Formation energy: −0.235 eV per atom, from fcc Cu (space group Fm-3m), tetragonal In (space group I4/mmm) and trigonal Te (space group P3_121).", "Magnetism: no moments. No lower state came from starting with parallel spins.", "Band gap (AM05): 0.07 eV, direct, at Γ. Spin–orbit coupling, which is left out, may narrow or close this gap. In our tests on 257 tellurides, pooled over methods from PBE and r²SCAN to hybrids and G₀W₀, it took 0.2 eV off the gap in the median, and up to 0.6."]}, "run_times": {"this_calculation": ["VASP, AM05 single point, 4 runs (8 atoms): from 33 s (16 k-points, spin-polarised, light settings) to 80 s (5×5×5 k-mesh, spin-polarised, light settings) on 16 vCPUs, summing to 3.6 min.", "The learned potential PET-OMat, finite-difference Hessian to precondition DFT's relaxation (8 atoms): 10 s on 4 vCPUs (AMD EPYC).", "VASP, AM05 relaxation (8 atoms, 75 k-points, 3 steps): 90 s on 16 vCPUs (Intel Xeon).", "VASP, AM05 single point with band energies (8 atoms, 200 k-points, bands at 67 k-points): 2.0 min on 16 vCPUs (AMD EPYC).", "Together these used 1.9 vCPU-hours."]}}